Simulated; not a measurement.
{"formula": "As8Te9", "space_group": "R-3m", "property": "surface energy and work function", "of": {"face": "(0 0 0 1)", "terminations": ["Te, with As at 1.60 Å, Te at 3.45 Å, As at 5.32 Å, Te at 6.91 Å and As at 9.30 Å beneath it as cut", "Te, with As at 1.60 Å, Te at 3.45 Å, As at 5.30 Å, Te at 6.90 Å, Te at 10.02 Å, As at 11.62 Å, Te at 13.47 Å, As at 15.33 Å, Te at 16.93 Å and As at 19.31 Å beneath it as cut"]}, "method": {"name": "r²SCAN+rVV10 on a slab", "program": "dft", "known_error": "In our r²SCAN tests, work functions were 0.2 eV too low on average and up to 0.7 (37 faces of 16 crystals), and five elements' mean surface energies within 21% of measurement; compounds' are untested."}, "notes": ["The surface stress is rough: in our test on one face of a metal, it went from 0.8 to 1.9 N/m with the mesh and the thickness.", "Layers, chains or molecules can stay where the learned potential left them, with forces under the limit, so the outer atoms' moves are unsure.", "The cut breaks no bond between nearest neighbours.", "The slab's two sides differ, so its energy and stress are their means, and any pair of numbers is in the order of the terminations.", "The slab is bare and stoichiometric. A learned potential (PET-OMat) chose its cut and starting positions, from which r²SCAN+rVV10 relaxed it, with its middle held. A reconstruction may have been missed, and no other thickness was tried.", "The values leave out spin–orbit coupling."], "caution": "The crystal's structure or ground state is in some doubt; see the notes after the results.", "structure": {"cell": {"a": 4.025, "c": 98.852}, "sites": [["As", "6c", 0, 0, 0.1202], ["As", "6c", 0, 0, 0.1729], ["As", "6c", 0, 0, 0.3521], ["As", "6c", 0, 0, 0.4159], ["Te", "3a", 0, 0, 0], ["Te", "6c", 0, 0, 0.0664], ["Te", "6c", 0, 0, 0.232], ["Te", "6c", 0, 0, 0.2984], ["Te", "6c", 0, 0, 0.4697]], "relaxed_in": "r²SCAN+rVV10", "starting_structure": "a guess, made by putting other elements into another crystal's structure, and relaxing or resizing it with learned potentials", "slab": {"atoms": 17, "thickness_A": 33.0, "surface_cell": {"a": 4.02, "b": 4.02, "gamma": 120.0}}}, "values": {"mean_surface_energy_J_per_m2": 0.18, "cleavage_energy_meV_per_A2": 22.3, "work_function_eV": [4.54, 4.53], "mean_tensile_surface_stress_averaged_over_directions_N_per_m": 0.2, "outer_atoms_move_out_from_slab_middle_A": [{"Te": -0.01}, {"Te": -0.01}]}, "ground_state": {"method": "r²SCAN+rVV10", "program": "dft", "energy_above_hull_meV_per_atom": 31, "magnetic_order": "none"}, "notes_on_the_results": {"notes": ["The remaining notes are on the crystal's structure and ground state.", "Learned potentials relaxed some other structures of this formula and put them higher, and DFT didn't calculate them, so one may still be lower."]}, "run_times": {"this_property": ["The learned potential PET-OMat, first guess at the structure, which DFT may not use (17 atoms): 11 s on 4 vCPUs (AMD EPYC).", "The learned potential PET-OMat, screening and relaxations of candidate slabs, 2 runs: 2.3 min (at most 128 atoms, 1 face) and 6.9 min (at most 112 atoms, 14 faces) on 16 vCPUs (AMD EPYC).", "r²SCAN+rVV10 relaxation in a fixed cell (17 atoms, 81 k-points, cell with vacuum, 4 steps): 21 s on 16 vCPUs (AMD EPYC).", "r²SCAN+rVV10 single point, 2 runs (17 atoms): 17 s (196 k-points, cell with vacuum) and 33 s (392 k-points) on 16 vCPUs (AMD EPYC).", "Together these used 2.8 vCPU-hours."]}}